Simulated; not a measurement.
{"formula": "Ca2PtZn3", "space_group": "P6_3/mmc", "property": "electric field gradients and quadrupole couplings", "method": {"name": "r²SCAN", "program": "dft", "known_error": "These runs use's own PAW data, which differ from the ground state's."}, "notes": ["The gradients are for atoms at rest. Vzz is the tensor's principal value of largest size. A coupling is the size of eQVzz/h, for the isotope's tabulated quadrupole moment Q (Stone, IAEA, INDC(NDS)-0833, 2021).", "Spin–orbit coupling is left out, which can move the gradients at and beside Pt. In our tests it moved some heavy elements' by next to nothing, and Bi's in Bi₂Se₃ by over half.", "We haven't compared a gradient at Pt with measurement, so the known error doesn't cover it."], "caution": "Some of these results are doubtful; see the notes after them.", "values": {"sites": {"Ca": {"Vzz_1e21_V_per_m2": 0.92, "asymmetry": 0.0, "isotope": "43Ca", "quadrupole_coupling_size_MHz": 0.905, "highest_NQR_line_MHz": 0.194}, "Pt": {"Vzz_1e21_V_per_m2": -17.7, "asymmetry": 0.0, "Vzz_axis": "along c"}, "Zn": {"Vzz_1e21_V_per_m2": 3.04, "asymmetry": 0.91, "isotope": "67Zn", "quadrupole_coupling_size_MHz": 8.98, "highest_NQR_line_MHz": 2.41}}}, "structure": {"cell": {"a": 5.401, "c": 8.95}, "sites": [["Ca", "4f", "1/3", "2/3", 0.0544], ["Pt", "2a", 0, 0, 0], ["Zn", "6h", 0.8364, 0.6728, 0.25]], "relaxed_in": "r²SCAN", "starting_structure": "a guess, made by putting other elements into another crystal's structure, and relaxing or resizing it with learned potentials"}, "ground_state": {"method": "r²SCAN", "program": "dft", "energy_above_hull_meV_per_atom": 0, "magnetic_order": "none"}, "notes_on_the_results": {"notes": ["At Pt, a coarser mesh of k-points changes the gradient by 9%.", "By Löwdin's projections in the DFT code, Pt's d orbitals hold 9.26 electrons, and dxy + dx²−y² − (dxz + dyz)/2 − dz² is 0.00, with z along the axis of Vzz. These counts move charge from anions to cations, so they compare only between sites with like neighbours, and to about 0.03 electron. A positive imbalance makes Vzz more positive, but uneven p orbitals, which aren't counted, often outweigh it.", "The gradient at Pt is what is left of large parts that cancel.", "At Ca and Zn, a coarser mesh of k-points may change the gradient by up to a quarter, or by 0.04 × 10²¹ V/m² where it is small.", "Where the asymmetry is near 1, Vzz's sign and axis say little."]}, "run_times": {"this_property": ["r²SCAN single point with electric field gradients (12 atoms, 1,008 k-points): 48 s on 4 vCPUs (Intel Xeon).", "r²SCAN single point with electric field gradients on a coarser k-mesh as a check (12 atoms, 486 k-points): 23 s on 4 vCPUs (Intel Xeon).", "r²SCAN single point (12 atoms, 486 k-points): 36 s on 4 vCPUs (AMD EPYC).", "Together these used 7.1 vCPU-minutes."]}}